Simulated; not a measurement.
{"material": "amorphous Al₂O₃", "defect": "F in place of O", "method": "These results are calculated by density functional theory, in the hybrid HSE06 unless a key names another functional. The film is modelled by 6 periodic cells, with no surface, which were chosen from 8 for a low energy and a wide gap. First the learned potential PET-MAD-S 1.6 quenched them from the melt at about 60 K/ps, with springs to keep hot anions from pairing. r²SCAN then aged each by keeping whichever of over 100 local disturbances lowered it, and r²SCAN+rVV10 relaxed it to zero stress. Plain r²SCAN then relaxed its atoms once more. Each site is a random O atom of a cell. The film only relaxes about the defect, and isn't melted or annealed with it, so an impurity that was there during growth may be bonded otherwise. Our plane-wave PAW DFT code relaxed each charge at fixed volume and spin, first in r²SCAN (500 eV) from distorted starts and from the neighbouring charges' structures, and then in HSE06 (450 eV) from the best of those, at the k-point (¼, ¼, ¼), with Γ too for the band edges. Spin–orbit coupling and zero-point motion are left out. Charged cells have Kumagai and Oba's correction, and vertical levels that of Gake et al., both in our own code, with the film's dielectric constants from perturbation theory in r²SCAN, at Γ in one to three of its cells.", "known_error": "In our tests, mostly on vacancies, H and main-group guests in oxides and nitrides, a site's thermodynamic level in HSE06 moved by 0.05 eV in VASP at the same structures (root mean square), by 0.2 in a cell four times as large, and by 0.2 with 60% more starts, which moved a mean of six sites by 0.1. Most hardly moved, and a few by 1 eV or more. Those starts moved HSE06's vertical levels by 0.4 eV, and formation energies in both HSE06 and r²SCAN by 0.2, apart from two sites in Si₃N₄. Where we compared them, HSE06's gaps of such cells lay from about 1.5 eV under measured ones (SiO₂ and AlN) to about 1 over (Nb₂O₅), so whether a level near an edge is in a real film's gap isn't settled.", "check_against_measurements": "In HSE06, eleven vertical levels in amorphous oxides were 0.9 eV from measured absorption, photoemission and detrapping energies (root mean square), which misses our bar of 0.6, though an absorption also has the attraction that these leave out. The error in a change was 1.2 eV, against 2.1 for predicting none. HSE06's thermodynamic levels in two silicate glasses failed against redox potentials in melts: under 80% of pairs were in order, and changes were worse than predicting none. A melt compensates each charge and these cells don't, and the errors follow the defect's charge, by about 1 eV for each unit.", "warnings": [], "definitions": "A level is the Fermi level at which two relaxed charges are equal in energy, whatever barrier lies between them. A vertical level keeps the atoms of its first charge, and has no attraction between electron and hole. Each method's edges are its own highest filled and lowest empty levels of the same cell with nothing added. They can be tail states, and they and the film's own traps can lie on the miscoordinated atoms that a fast quench leaves. U is the level at which a charge gains an electron less that at which it loses one. It is given only at sites where every carrier is on or beside the defect, so its mean needn't be the difference of the mean levels. A carrier counts as spread if under about half of it lies in a sphere of 15 atoms' volume. So small a cell can't hold a shallow, hydrogen-like state. A state with no unpaired electron is spin-restricted. Each method has its own state of each charge, which is the lowest that it found, except that one with a spread carrier has to be 0.7 eV lower to count, and one with a carrier trapped elsewhere 0.5 eV. Charges that weren't tried can be lower, as the film itself can trap further carriers. A bond is any contact within 0.45 Å of the covalent radii's sum that no third atom bridges at over 80°. Formation energies have the Fermi level at the method's own valence edge, and exchange atoms with F₂ molecules and O₂ molecules. They leave out what the glass itself gained, where undoing the defect shows a gain. An atom's spin or share is that in its Voronoi cell.", "charges_tried": ["+1", "0", "−1"], "site": "6 of 6", "place_angstrom": [5.42, 2.56, 4.56], "bonds_of_the_O_that_was_there_in_r2scan": "Al at 1.74, Al at 1.79, Al at 1.81 Å", "the_host_cells_atoms_by_number_of_bonds_in_r2scan": {"Al": {"4": 23, "5": 18, "6": 3}, "O": {"2": 2, "3": 60, "4": 4}}, "structure_before_relaxing_made_from_the_r2scan_host": {"lattice_angstrom": [[10.379, -0.126, -0.168], [-0.122, 10.994, 0.298], [-0.164, 0.294, 10.325]], "positions_angstrom": {"Al1": [9.37, 5.5, 9.98], "Al2": [4.65, 4.14, 8.92], "Al3": [6.24, 9.67, 0.53], "Al4": [5.31, 1.0, 8.33], "Al5": [2.15, 4.43, 6.67], "Al6": [9.16, 10.41, 7.39], "Al7": [10.15, 7.38, 1.06], "Al8": [6.72, 7.25, 6.27], "Al9": [5.57, 5.66, 3.26], "Al10": [0.75, 8.6, 6.04], "Al11": [1.83, 10.7, 7.97], "Al12": [3.55, 9.36, 9.43], "Al13": [1.16, 7.33, 8.89], "Al14": [2.05, 1.73, 5.33], "Al15": [7.47, 1.43, 6.8], "Al16": [10.28, 11.08, 3.56], "Al17": [8.65, 8.2, 3.78], "Al18": [3.04, 5.98, 4.01], "Al19": [3.95, 3.55, 1.84], "Al20": [4.0, 6.62, 7.93], "Al21": [2.92, 0.42, 2.65], "Al22": [7.67, 2.97, 0.29], "Al23": [0.22, 1.63, 0.87], "Al24": [8.01, 4.48, 5.14], "Al25": [8.55, 0.62, 9.44], "Al26": [1.61, 8.7, 3.57], "Al27": [1.1, 4.72, 2.21], "Al28": [7.91, 8.29, 9.04], "Al29": [9.87, 2.8, 3.22], "Al30": [7.86, 5.78, 2.03], "Al31": [0.35, 6.05, 4.68], "Al32": [4.38, 8.55, 2.34], "Al33": [7.7, 0.39, 2.15], "Al34": [0.78, 10.07, 10.88], "Al35": [10.03, 5.36, 7.37], "Al36": [4.69, 3.72, 5.64], "Al37": [6.99, 10.04, 4.84], "Al38": [2.98, 2.4, 10.17], "Al39": [3.97, 9.02, 6.15], "Al40": [5.11, 0.81, 4.88], "Al41": [5.52, 6.89, 0.17], "Al42": [7.06, 4.31, 7.69], "Al43": [6.58, 2.65, 3.2], "Al44": [0.52, 2.28, 8.1], "O45": [4.55, 5.19, 4.71], "O46": [7.18, 8.22, 4.81], "O47": [6.41, 8.48, 9.95], "O48": [0.77, 9.97, 4.61], "O49": [6.97, 5.53, 6.29], "O50": [1.69, 1.3, 7.05], "O51": [0.57, 3.09, 1.83], "O52": [8.92, 2.34, 10.09], "O53": [8.6, 4.95, 8.4], "O54": [5.81, 9.51, 2.21], "O55": [10.44, 4.52, 3.46], "O56": [5.61, 1.06, 6.58], "O57": [8.2, 3.13, 3.87], "O58": [7.76, 3.13, 6.46], "O59": [5.17, 9.98, 5.28], "O60": [2.89, 7.78, 8.69], "O61": [2.81, 4.63, 2.67], "O62": [3.76, 3.77, 0.11], "O63": [8.71, 7.18, 10.12], "O64": [7.9, 10.87, 6.22], "O65": [0.64, 3.85, 7.33], "O66": [8.39, 4.48, 0.94], "O67": [7.63, 10.67, 0.83], "O68": [3.2, 5.08, 7.87], "O69": [5.5, 3.97, 2.48], "O70": [1.29, 2.3, 9.73], "O71": [0.74, 8.18, -0.24], "O72": [4.92, 7.58, 6.72], "O73": [1.93, 5.6, 5.42], "O74": [4.33, 7.06, 3.25], "O75": [9.32, 1.2, 2.35], "O76": [6.41, 3.8, 9.38], "O77": [3.05, 9.62, 2.83], "O78": [6.94, 1.99, 1.59], "O79": [3.31, 0.85, 4.36], "O80": [7.06, 1.18, 8.53], "O81": [4.19, 8.06, 0.6], "O82": [9.46, 1.14, 7.66], "O83": [2.98, 3.16, 5.77], "O84": [8.5, 10.0, 3.59], "O85": [2.47, 8.45, 5.41], "O86": [6.21, 6.28, 1.62], "O87": [0.34, 5.85, 1.19], "O88": [2.14, 10.47, 9.74], "O89": [10.05, 7.63, 4.68], "O90": [1.61, 6.89, 3.4], "O91": [10.93, 8.78, 1.91], "O92": [3.58, 1.74, 1.61], "O93": [5.32, 3.91, 7.24], "O94": [10.02, 11.2, 10.48], "O95": [4.12, 2.17, 8.88], "O96": [3.39, 10.0, 7.56], "O97": [0.5, 5.73, 9.14], "O98": [4.87, 10.58, 9.69], "O99": [1.16, 11.48, 2.37], "O100": [6.63, 0.63, 3.67], "O101": [5.1, 6.08, 9.18], "O102": [7.79, 7.94, 7.4], "O103": [0.53, 7.24, 7.24], "O104": [0.4, 9.88, 7.29], "O105": [7.31, 5.49, 3.72], "O106": [0.53, 1.77, 4.43], "O107": [8.49, 9.93, 8.92], "O108": [8.81, 7.24, 2.33], "O109": [9.52, 5.26, 5.68], "F110": [5.42, 2.56, 4.56]}}, "gap_in_hse06_ev": 5.28, "gap_in_r2scan_ev": 4.16, "levels": [{"charges": "+1/0", "above_valence_edge_in_hse06_ev": 4.61, "below_conduction_edge_in_hse06_ev": 0.67, "above_valence_edge_in_r2scan_ev": 3.69, "notes_on_hse06": ["Here a carrier lies mainly on the film's atoms beyond the defect's first neighbours at charge 0, in a trap that the film has anyway or that the defect made."]}, {"charges": "0/−1", "above_valence_edge_in_hse06_ev": 3.88, "below_conduction_edge_in_hse06_ev": 1.4, "above_valence_edge_in_r2scan_ev": 3.06, "notes_on_hse06": ["Here a carrier lies mainly on the film's atoms beyond the defect's first neighbours at charge 0 and −1, in a trap that the film has anyway or that the defect made."]}, {"charges": "+1/−1", "above_valence_edge_in_hse06_ev": 4.24, "below_conduction_edge_in_hse06_ev": 1.03, "above_valence_edge_in_r2scan_ev": 3.37, "notes_on_hse06": ["Here a carrier lies mainly on the film's atoms beyond the defect's first neighbours at charge −1, in a trap that the film has anyway or that the defect made."]}], "states_in_hse06": [{"charge": "+1", "unpaired_electrons": 0, "lowest_of_the_charges_tried_at_fermi_levels": "below 4.24 eV", "formation_energy_in_hse06_ev": -2.7, "formation_energy_in_r2scan_ev": -1.78, "correction_included_in_hse06_ev": 0.22, "bonds_of_the_added_F": "Al at 1.78, Al at 1.97, Al at 2.04 Å", "other_minima": [{"uncorrected_energy_over_this_in_hse06_ev": 0.09, "unpaired_electrons": 0}], "unpaired_electrons_tried_in_either_method": [0], "starts": {"HSE06": 2, "r²SCAN": 12}, "largest_force_ev_per_angstrom": 0.011, "relaxed_positions_of_atoms_that_moved_over_0.15_angstrom": {"Al16": [10.45, 11.21, 3.56], "Al36": [4.65, 3.9, 5.79], "O69": [5.47, 3.86, 2.62], "O84": [8.26, 9.95, 3.57], "O100": [6.5, 0.77, 3.75], "F110": [5.48, 2.71, 4.75]}}, {"charge": "0", "unpaired_electrons": 1, "carriers": "some trapped elsewhere in the film", "formation_energy_in_hse06_ev": 1.9, "formation_energy_in_r2scan_ev": 1.9, "bonds_of_the_added_F": "Al at 1.78, Al at 1.79 Å", "atoms_with_most_spin": [{"atom": "Al4", "spin": 0.51, "from_the_added_atom_angstrom": 4.7, "bonds": "O at 1.78, O at 1.78, O at 1.82 Å"}], "other_minima": [{"uncorrected_energy_over_this_in_hse06_ev": 0.7, "unpaired_electrons": 1}], "unpaired_electrons_tried_in_either_method": [1], "starts": {"HSE06": 3, "r²SCAN": 15}, "largest_force_ev_per_angstrom": 0.022, "relaxed_positions_of_atoms_that_moved_over_0.15_angstrom": {"Al6": [8.9, 9.83, 7.32], "Al15": [7.93, 1.49, 6.84], "Al38": [2.9, 2.57, 10.13], "Al40": [4.99, 0.69, 4.35], "O54": [5.88, 9.27, 2.21], "O56": [5.47, 2.38, 4.67], "O69": [5.45, 3.88, 2.59], "O79": [3.16, 0.81, 4.33], "O80": [6.98, 1.15, 8.3], "O92": [3.28, 1.96, 1.54], "O100": [6.84, 0.65, 3.65], "O102": [7.94, 8.18, 7.36], "F110": [4.75, 0.44, 2.59]}}, {"charge": "−1", "unpaired_electrons": 0, "carriers": "some trapped elsewhere in the film", "lowest_of_the_charges_tried_at_fermi_levels": "above 4.24 eV", "formation_energy_in_hse06_ev": 5.78, "formation_energy_in_r2scan_ev": 4.96, "correction_included_in_hse06_ev": 0.42, "bonds_of_the_added_F": "Al at 1.85, Al at 1.97 Å", "shortest_new_or_shortened_unbridged_contacts_between_the_films_cations": ["Al4–Al40 at 2.69 Å"], "trapped_pairs": [{"what": "a pair of electrons", "mainly_on": [{"atom": "Al40", "share": 0.31, "from_the_added_atom_angstrom": 5.0, "bonds": "O at 1.83, O at 1.84, O at 1.87, Al at 2.69 Å"}, {"atom": "Al4", "share": 0.29, "from_the_added_atom_angstrom": 3.6, "bonds": "O at 1.79, O at 1.81, O at 1.85, Al at 2.69 Å"}]}], "other_minima": [{"uncorrected_energy_over_this_in_hse06_ev": 0.33, "unpaired_electrons": 0}], "unpaired_electrons_tried_in_either_method": [0, 2], "starts": {"HSE06": 2, "r²SCAN": 32}, "largest_force_ev_per_angstrom": 0.038, "relaxed_positions_of_atoms_that_moved_over_0.15_angstrom": {"Al3": [6.15, 9.73, 0.42], "Al4": [5.23, 1.0, 8.07], "Al6": [8.83, 9.8, 7.24], "Al11": [1.66, 10.6, 7.81], "Al15": [8.01, 1.52, 6.84], "Al19": [3.98, 3.69, 1.91], "Al33": [7.72, 0.46, 2.01], "Al37": [6.95, 10.19, 4.75], "Al38": [3.14, 2.21, 10.4], "Al40": [4.79, 0.82, 5.42], "Al43": [6.54, 2.51, 3.28], "Al44": [0.66, 2.26, 8.21], "O56": [5.46, 2.39, 4.75], "O61": [2.81, 4.79, 2.66], "O67": [7.52, 10.76, 0.69], "O69": [5.51, 3.97, 2.68], "O70": [1.41, 2.25, 9.83], "O79": [3.19, 0.77, 4.45], "O80": [7.03, 1.15, 8.25], "O82": [9.52, 1.26, 7.75], "O88": [1.98, 10.33, 9.51], "O89": [9.93, 7.55, 4.73], "O92": [3.5, 2.04, 1.97], "O96": [3.21, 9.87, 7.42], "O98": [4.87, 10.5, 9.43], "O100": [6.76, 0.65, 3.51], "O102": [7.89, 8.18, 7.35], "O104": [0.21, 9.76, 7.16], "F110": [3.48, 0.18, 0.69]}}]}